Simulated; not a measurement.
{"formula": "Li2Rh2P", "space_group": "P4/mbm", "property": "Bader charges", "method": {"name": "r²SCAN, with Bader's analysis of the density", "program": "our DFT code", "known_error": "In our tests on over 100 crystals, our DFT code's and VASP's mean charges of an element differed by 0.01 e in the median, and by about 0.3 e at most, in perchlorates, where our DFT code's match a calculation with all the electrons."}, "notes": ["A Bader charge is not an oxidation state: in a salt it's usually smaller, and in an alloy it also counts how the atoms share the space.", "Our own script averages the atoms' charges, and gives any maximum of the density on a bond between two like atoms of a non-metal or metalloid to those atoms.", "Electrons between the atoms, as in an electride, count as an atom's unless the density has a maximum there."], "structure": {"cell": {"a": 5.848, "c": 4.28}, "sites": [["Li", "4g", 0.1623, 0.6623, 0], ["Rh", "4h", 0.344, 0.844, 0.5], ["P", "2b", 0, 0, 0.5]], "relaxed_in": "r²SCAN", "starting_structure": "a calculated one from the Alexandria database"}, "values": {"mean_charges_e": {"Li": 0.87, "Rh": -0.76, "P": -0.22}, "mean_basin_volumes_Å3": {"Li": 3.6, "Rh": 23.6, "P": 18.9}}, "ground_state": {"method": "r²SCAN", "program": "our DFT code", "energy_above_hull_meV_per_atom": 0, "magnetic_order": "none"}, "run_times": {"this_property": ["Our DFT code, r²SCAN single point with Bader charges (10 atoms, 588 k-points): 16 s on 4 vCPUs (Intel Xeon)."]}}